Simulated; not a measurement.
{"formula": "HfNiGe", "space_group": "F-43m", "property": "Pockels effect", "method": {"name": "r²SCAN perturbation theory for χ⁽²⁾, the Raman tensors, the Born charges and the vibrations at Γ, in a clamped cell at 0 K and at low optical frequency", "program": "The DFT code, with our own scripts for combining those by Veithen, Gonze and Ghosez's formula", "known_error": "In our tests on three crystals whose gaps in r²SCAN are under 1.5 eV, CdSe's r was 0.9 times the measured one, GaAs's 1.4 times, and CuCl's had the wrong sign."}, "notes": ["r is in Voigt's notation, with x, y and z along a, b and c. Symmetry gives the entries that aren't listed, and all change sign in the inverted crystal.", "Each largest value is over all polarisations of the light and directions of the field. The field's sense, which isn't given, is the one that makes r positive, and its parts' signs follow that.", "A field E changes the refractive index n by −n³rE/2.", "A direction in square brackets is a lattice vector's.", "The values leave out spin–orbit coupling.", "The remaining notes are on the crystal's structure and ground state.", "In an intermetallic compound, boride, carbide or silicide of a transition metal, the gap in r²SCAN can be too wide as well as too narrow."], "values": {"largest_r_pm_per_V": 1.53, "largest_n3r_pm_per_V": 114, "largest_n3r_over_the_permittivity_along_the_field_pm_per_V": 5.15, "of_the_largest_r": {"light_polarised": "along [111]", "field": "along [111]", "electrons_part_pm_per_V": 2.15, "ions_part_pm_per_V": -0.61, "clamped_permittivity_along_the_field": 22.1, "vibrations_that_give_most": [{"frequency_cm-1": 246, "part_pm_per_V": -0.48, "kinetic_energy": "80% on Ni and 12% on Ge"}, {"frequency_cm-1": 198, "part_pm_per_V": -0.13, "kinetic_energy": "65% on Ge and 34% on Hf"}]}, "r_pm_per_V": {"r41": 1.33}, "electrons_parts_pm_per_V": {"r41": 1.86}, "ions_parts_pm_per_V": {"r41": -0.53}, "refractive_index": 4.202}, "structure": {"cell": {"a": 5.818}, "sites": [["Hf", "4a", 0, 0, 0], ["Ni", "4c", 0.25, 0.25, 0.25], ["Ge", "4b", 0.5, 0.5, 0.5]], "relaxed_in": "r²SCAN", "starting_structure": "a calculated one from the Open Quantum Materials Database"}, "ground_state": {"method": "r²SCAN", "program": "dft", "energy_above_hull_meV_per_atom": 0, "magnetic_order": "none"}, "notes_on_the_results": {"notes": ["The electrons' response keeps r²SCAN's own gap, which is about 0.7 eV on its k-mesh, though a mesh can miss the band edges. The cell is clamped, as above its acoustic resonances, so the part that a piezoelectric strain adds is left out.", "The product n³r is largest for about the same light and field as r.", "The ratio of n³r to the clamped permittivity along the field is largest for about the same light and field as r."]}, "run_times": {"this_property": ["r²SCAN DFPT Raman tensors and χ⁽²⁾ with their ground state (3 atoms, 6×6×6 k-mesh, 9×9×9 k-mesh for the density and further k-points of its own for the field's response): 31 s on 16 vCPUs (Intel Xeon).", "r²SCAN DFPT Γ-point phonons, permittivity and Born charges with their ground state (3 atoms, 7×7×7 k-mesh, further k-points of its own for the field's response): 24 s on 4 vCPUs (Intel Xeon).", "Together these used 9.9 vCPU-minutes."]}}